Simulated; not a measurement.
{"series": "Au adatoms at steps of Ru", "what_changes": "the step", "about": "These values are gathered from the members' own records, and the series may have further members that aren't given here. A pair of members is compared in the methods that have both. The methods disagree on it if two put it in opposite orders, each by more than any stated margin, and it's otherwise too close to tell if one is within that margin. Signs are counted likewise. A percentage is null where the mean size is within the margin. Agreement between methods doesn't show that they're right.", "quantities": [{"quantity": "barrier for hopping along the step's foot, in eV", "methods_and_checks": ["Plane-wave PAW in the DFT code. Sites and paths were searched on a learned potential that was corrected to each member's first method, and were converged in every semilocal one, while any hybrid's values are single points. The steps lie only four to six rows apart, and wider terraces weren't tried. That, the slab's thinness and its k-mesh can each move a small value by a large part of itself. A barrier for hopping is the highest saddle on the lowest route that was found from the adatom's lowest site to a copy of it, less that site's energy. Against 5 measured barriers along steps, r²SCAN+rVV10's median error is 35% (0.27 eV), and against 10 measured Ehrlich–Schwoebel barriers it is 0.15 eV (120% of their mean size), with 0.68 eV the worst. PBEsol's are 39% and 136%, and RPBE's 30% and 98%. Always guessing the median measured value would err by 18% and 0.05 eV (44%), so both miss our marks. It was noticed afterwards that one measured descent probably counts from a trap at the step's brink. Counted so, r²SCAN+rVV10's median error falls to 0.10 eV (85%), which still misses. Real steps have kinks, at which descent can be easier."], "members": [{"member": "a B step (with a triangular microfacet) of Ru(0001)", "note": "Its own record lists a doubt.", "PBEsol": 0.538, "r²SCAN+rVV10": 0.489, "RPBE": 0.384}, {"member": "an A step (with a square microfacet) of Ru(0001)", "note": "Its own record lists a doubt.", "PBEsol": 0.458, "r²SCAN+rVV10": 0.421, "RPBE": 0.336}], "agreement": {"margin": 0.02, "all methods": {"on_each_member's_sign": {"agree": 2, "disagree": 0}, "on_each_pair's_order": {"agree": 1, "disagree": 0}}, "r²SCAN+rVV10 against PBEsol": {"on_each_member's_sign": {"agree": 2, "disagree": 0}, "on_each_pair's_order": {"agree": 1, "disagree": 0}, "mean_difference": -0.043, "mean_absolute_difference_as_percent_of_the_mean_size": 8.6, "mean_absolute_difference_in_changes_between_members_as_percent_of_their_mean_size": 15.0}, "RPBE against PBEsol": {"on_each_member's_sign": {"agree": 2, "disagree": 0}, "on_each_pair's_order": {"agree": 1, "disagree": 0}, "mean_difference": -0.138, "mean_absolute_difference_as_percent_of_the_mean_size": 27.7, "mean_absolute_difference_in_changes_between_members_as_percent_of_their_mean_size": 40.0}}}, {"quantity": "Ehrlich–Schwoebel barrier, by a hop, in eV", "methods_and_checks": ["Plane-wave PAW in the DFT code. Sites and paths were searched on a learned potential that was corrected to each member's first method, and were converged in every semilocal one, while any hybrid's values are single points. The steps lie only four to six rows apart, and wider terraces weren't tried. That, the slab's thinness and its k-mesh can each move a small value by a large part of itself. An Ehrlich–Schwoebel barrier is the descent's saddle less that of the terrace's hop. Against 5 measured barriers along steps, r²SCAN+rVV10's median error is 35% (0.27 eV), and against 10 measured Ehrlich–Schwoebel barriers it is 0.15 eV (120% of their mean size), with 0.68 eV the worst. PBEsol's are 39% and 136%, and RPBE's 30% and 98%. Always guessing the median measured value would err by 18% and 0.05 eV (44%), so both miss our marks. It was noticed afterwards that one measured descent probably counts from a trap at the step's brink. Counted so, r²SCAN+rVV10's median error falls to 0.10 eV (85%), which still misses. Real steps have kinks, at which descent can be easier."], "members": [{"member": "a B step (with a triangular microfacet) of Ru(0001)", "note": "Its own record lists a doubt.", "PBEsol": 0.309, "r²SCAN+rVV10": 0.315, "RPBE": 0.213}, {"member": "an A step (with a square microfacet) of Ru(0001)", "note": "Its own record lists a doubt.", "PBEsol": 0.132, "r²SCAN+rVV10": 0.167, "RPBE": 0.008}], "agreement": {"margin": 0.02, "all methods": {"on_each_member's_sign": {"agree": 1, "disagree": 0, "too_close_to_tell": 1}, "on_each_pair's_order": {"agree": 1, "disagree": 0}}, "r²SCAN+rVV10 against PBEsol": {"on_each_member's_sign": {"agree": 2, "disagree": 0}, "on_each_pair's_order": {"agree": 1, "disagree": 0}, "mean_difference": 0.0205, "mean_absolute_difference_as_percent_of_the_mean_size": 9.3, "mean_absolute_difference_in_changes_between_members_as_percent_of_their_mean_size": 16.4}, "RPBE against PBEsol": {"on_each_member's_sign": {"agree": 1, "disagree": 0, "too_close_to_tell": 1}, "on_each_pair's_order": {"agree": 1, "disagree": 0}, "mean_difference": -0.11, "mean_absolute_difference_as_percent_of_the_mean_size": 49.9, "mean_absolute_difference_in_changes_between_members_as_percent_of_their_mean_size": 15.8}}}, {"quantity": "energy at the step's foot, from the terrace, in eV", "methods_and_checks": ["Plane-wave PAW in the DFT code. Sites and paths were searched on a learned potential that was corrected to each member's first method, and were converged in every semilocal one, while any hybrid's values are single points. The steps lie only four to six rows apart, and wider terraces weren't tried. That, the slab's thinness and its k-mesh can each move a small value by a large part of itself. It is negative where the step's foot binds the adatom more strongly than the terrace does. It wasn't checked against measurements."], "members": [{"member": "a B step (with a triangular microfacet) of Ru(0001)", "note": "Its own record lists a doubt.", "PBEsol": -0.575, "r²SCAN+rVV10": -0.538, "RPBE": -0.329}, {"member": "an A step (with a square microfacet) of Ru(0001)", "note": "Its own record lists a doubt.", "PBEsol": -0.874, "r²SCAN+rVV10": -0.836, "RPBE": -0.597}], "agreement": {"margin": 0.02, "all methods": {"on_each_member's_sign": {"agree": 2, "disagree": 0}, "on_each_pair's_order": {"agree": 1, "disagree": 0}}, "r²SCAN+rVV10 against PBEsol": {"on_each_member's_sign": {"agree": 2, "disagree": 0}, "on_each_pair's_order": {"agree": 1, "disagree": 0}, "mean_difference": 0.0375, "mean_absolute_difference_as_percent_of_the_mean_size": 5.2, "mean_absolute_difference_in_changes_between_members_as_percent_of_their_mean_size": 0.3}, "RPBE against PBEsol": {"on_each_member's_sign": {"agree": 2, "disagree": 0}, "on_each_pair's_order": {"agree": 1, "disagree": 0}, "mean_difference": 0.261, "mean_absolute_difference_as_percent_of_the_mean_size": 36.1, "mean_absolute_difference_in_changes_between_members_as_percent_of_their_mean_size": 10.4}}}, {"quantity": "adsorption energy at the step's foot, in eV", "methods_and_checks": ["Plane-wave PAW in the DFT code. Sites and paths were searched on a learned potential that was corrected to each member's first method, and were converged in every semilocal one, while any hybrid's values are single points. The steps lie only four to six rows apart, and wider terraces weren't tried. That, the slab's thinness and its k-mesh can each move a small value by a large part of itself. An adsorption energy is from the clean slab and the free atom, and is negative where the atom binds. Against 26 measured adsorption energies of metal atoms, nearly all on metals, r²SCAN+rVV10's median error is 26% (0.53 eV; always guessing the measured median gives 15%), and it binds too strongly in 21. That misses our mark of 10%."], "members": [{"member": "a B step (with a triangular microfacet) of Ru(0001)", "note": "Its own record lists a doubt.", "PBEsol": -4.211, "r²SCAN+rVV10": -4.254, "RPBE": -3.045}, {"member": "an A step (with a square microfacet) of Ru(0001)", "note": "Its own record lists a doubt.", "PBEsol": -4.438, "r²SCAN+rVV10": -4.494, "RPBE": -3.258}], "agreement": {"margin": 0.02, "all methods": {"on_each_member's_sign": {"agree": 2, "disagree": 0}, "on_each_pair's_order": {"agree": 1, "disagree": 0}}, "r²SCAN+rVV10 against PBEsol": {"on_each_member's_sign": {"agree": 2, "disagree": 0}, "on_each_pair's_order": {"agree": 1, "disagree": 0}, "mean_difference": -0.0495, "mean_absolute_difference_as_percent_of_the_mean_size": 1.1, "mean_absolute_difference_in_changes_between_members_as_percent_of_their_mean_size": 5.7}, "RPBE against PBEsol": {"on_each_member's_sign": {"agree": 2, "disagree": 0}, "on_each_pair's_order": {"agree": 1, "disagree": 0}, "mean_difference": 1.17, "mean_absolute_difference_as_percent_of_the_mean_size": 27.1, "mean_absolute_difference_in_changes_between_members_as_percent_of_their_mean_size": 6.2}}}]}